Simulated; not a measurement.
{"material": "amorphous B₄₇Al₃₃Si₂₀ oxynitride with 45% N", "nominal_atomic_percent": {"Al": 14.31, "B": 20.38, "N": 25.49, "O": 31.15, "Si": 8.67}, "how_its_cells_were_made": "The learned potential PET-MAD-S 1.6 cooled 6 melts of about 99 atoms (starting temperature 3400 to 4200 K) at 93 to 120 K/ps, with its pressure corrected to DFT's, to 45% of their starting temperature, and then to 300 K in a few ps. VASP, in r²SCAN+rVV10 without spin, then relaxed each glass's atoms and volume at 0 K. Springs kept the hot anions from pairing. So fast a quench leaves more disorder than a real glass has, and the composition may really crystallise or unmix.", "caution": "Some of these results are doubtful; see the notes after them.", "cell": "Number 5 of 6. One cell's values scatter about the glass's.", "atoms_in_the_cell": {"Al": 14, "B": 21, "N": 25, "O": 31, "Si": 8}, "structure": {"method": "A learned potential's quench, last relaxed in r²SCAN+rVV10 by our DFT code.", "cubic_cell_side_angstrom": 10.46, "positions_angstrom": {"Al": [[2.46, 7.13, 1.52], [7.7, 6.25, 0.33], [1.79, 4.59, 8.39], [4.45, 5.39, 1.51], [6.48, 4.0, 9.7], [0.18, 6.65, 7.36], [1.2, 9.41, 6.23], [3.44, 4.17, 5.67], [8.59, 10.24, 6.64], [9.75, 4.11, 9.2], [9.0, 7.55, 5.42], [0.81, 4.93, 3.51], [8.3, 5.04, 3.87], [2.38, 10.33, 10.21]], "B": [[3.0, 6.41, 7.72], [1.01, 0.69, 2.28], [8.85, 2.15, 7.97], [6.24, 3.72, 5.28], [6.44, 8.53, 5.71], [2.1, 7.69, 9.48], [9.04, 8.31, 9.56], [2.35, 0.86, 4.24], [10.42, 0.62, 4.52], [6.95, 3.96, 1.43], [2.68, 3.97, 2.81], [0.29, 9.89, 8.65], [5.16, 0.74, 10.07], [4.74, 1.08, 3.74], [7.56, 2.23, 6.62], [3.84, 1.31, 6.13], [4.06, 9.35, 6.53], [4.83, 3.35, 3.46], [1.63, 4.69, 0.71], [7.28, 1.44, 0.68], [10.44, 9.64, 0.68]], "N": [[10.03, 9.33, 9.78], [7.85, 1.14, 7.57], [1.0, 0.15, 0.95], [8.1, 5.04, 9.27], [7.79, 8.71, 6.11], [2.44, 8.38, 0.1], [6.37, 0.38, 0.11], [3.64, 1.29, 4.71], [8.84, 6.06, 6.53], [1.28, 0.38, 5.08], [7.82, 8.08, 10.23], [2.89, 5.23, 7.0], [9.68, 8.99, 1.82], [10.28, 0.8, 3.1], [0.17, 4.72, 7.59], [5.31, 8.61, 6.64], [4.95, 4.0, 4.72], [4.01, 3.84, 2.38], [1.49, 4.14, 2.01], [8.69, 3.11, 6.84], [9.92, 4.56, 4.59], [6.19, 5.17, 0.75], [6.93, 2.82, 0.57], [1.74, 6.95, 8.39], [3.93, 1.02, 9.64]], "O": [[6.6, 6.75, 8.05], [9.52, 2.39, 9.11], [9.34, 7.32, 8.58], [2.32, 4.22, 4.22], [0.89, 6.82, 2.57], [2.85, 8.81, 6.4], [7.62, 10.02, 3.3], [7.22, 4.63, 5.15], [6.43, 2.48, 5.91], [4.1, 6.92, 8.33], [7.62, 4.19, 2.56], [6.12, 8.19, 4.38], [2.21, 1.01, 2.87], [0.28, 7.82, 5.93], [5.46, 2.11, 3.24], [1.57, 10.32, 8.66], [4.98, 10.27, 3.33], [5.4, 8.71, 9.48], [10.22, 9.81, 7.39], [5.26, 3.31, 8.69], [3.6, 2.47, 6.88], [0.74, 4.66, 10.11], [8.88, 6.98, 3.71], [2.57, 3.23, 9.11], [9.14, 6.26, 1.31], [4.21, 0.24, 6.84], [9.29, 0.5, 5.23], [8.4, 0.93, 1.24], [3.94, 6.85, 2.3], [6.11, 8.6, 1.67], [2.74, 5.54, 0.48]], "Si": [[5.4, 7.81, 8.11], [8.1, 6.24, 8.03], [3.88, 2.5, 8.6], [9.76, 7.36, 2.31], [6.51, 9.06, 0.16], [6.21, 9.24, 3.16], [9.53, 4.45, 6.25], [8.93, 10.44, 2.46]]}}, "density": {"method": "The volume that VASP's r²SCAN+rVV10 gave after the learned potential's quench.", "known_error": "It was 4% from the measured density (root mean square) in 45 oxide glasses and dense films.", "g_per_cm3": 2.43}, "thermal_conductivity": {"method": "Calculated by the harmonic theory of Allen and Feldman, in r²SCAN+rVV10 without spin, by our plane-wave PAW DFT code. That relaxed the cell's atoms again at its volume, to 0.003 eV/Å, and found its force constants by perturbation theory, at 500 eV and Γ. They were interpolated to 4×4×4 wavevectors, with the long-ranged forces of the Born charges. A mode's diffusivity sums its couplings to the others by the heat flux, and we gave that sum's delta function a Gaussian's standard deviation of 1.9 meV, which is four spacings of the lower half of the modes. The modes have Bose–Einstein statistics, and the structure is frozen at every temperature. Anharmonicity, the long free paths of sound waves, any electrons' heat and a film's interfaces are left out.", "known_error": "It usually reads low, and it failed its check on films. For about 55 bulk oxide glasses at room temperature, it gave a median 0.8 of the measured value, and 0.65 to 1.1 for eight in ten. About a quarter of those were measured as diffusivities, which we multiplied by our own heat capacities. For 19 oxide and nitride films the median was 0.8 too, but that range was 0.5 to 1.6, and it predicted the changes between one laboratory's films no better than assuming none. In–Zn and In–Ga–Zn oxides read 0.45 to 0.75, and no oxide of Hf or Zr could be checked. Other temperatures are nearly unchecked, and the cold values can be much lower still, as Si₃N₄'s was at 100 K.", "at_300_k_w_per_m_k": 0.982, "along_x_y_and_z_at_300_k_w_per_m_k": [1.15, 0.724, 1.07], "by_temperature_w_per_m_k": {"100 K": 0.435, "150 K": 0.637, "200 K": 0.786, "250 K": 0.898, "300 K": 0.982, "400 K": 1.1, "500 K": 1.17, "600 K": 1.22}}, "dielectric_response": {"method": "Perturbation theory in r²SCAN+rVV10 by our DFT code, on a shifted 2×2×2 mesh, with the ions' part from the harmonic modes at Γ. One soft mode can dominate that part in a cell.", "known_error": "These weren't themselves checked against measurements. In 356 oxide cells both constants were a median 2% above those of a method in VASP, whose static constant erred by about 25% against measured oxides. That one was 1.6 to 1.8 times too high for five of nine films with much La or Zr, and only 0.4 to 0.6 of the four highest measured constants, those of Nb₂O₅, SrTa₂O₆, LaLuO₃ and a bismuth borate.", "electronic_dielectric_constant": 2.96, "static_dielectric_constant": 5.95, "mean_born_charges_e": {"Al": 2.66, "B": 2.04, "N": -2.06, "O": -1.78, "Si": 3.33}}, "notes_on_the_results": {"caution": ["In this cell, as last relaxed in r²SCAN+rVV10 by our DFT code, boron has only two neighbours within 2 Å at 2 of 21 sites. The learned potential's fast quench often leaves such atoms, which a real glass needn't have. In r²SCAN+rVV10, cells with them typically have a harmonic mode at 1,800 to 2,100 cm⁻¹, which cells without them lack."]}, "run_times": ["r²SCAN+rVV10 relaxation, perturbation theory with a field and Allen–Feldman sums in our DFT code (99 atoms): 329 s on 16 vCPUs (AMD EPYC)."]}